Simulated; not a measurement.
{"formula": "Pd5Se4", "space_group": "P2_1/c", "property": "phonon-limited electrical resistivity", "method": {"name": "Harmonic phonons and their coupling to the electrons by linear response in PBEsol, without spin–orbit coupling, and then the Boltzmann equation, whose result our own script scales to the converged plasma energy", "program": "dft", "known_error": "In our tests on 16 compounds, which were without spin–orbit coupling, it gave 0.45 to 1.6 times the measured resistivities, and typically 0.75 times."}, "notes": ["The mesh of phonons stands for a supercell 11 Å wide. The electrons' smearing of 0.4 eV, with which the phonons were calculated, can hide a weak charge-density wave. For the sums over the Fermi surface, the phonons and their coupling were interpolated onto a much denser mesh.", "The resistivity that is given without an axis is the inverse of the conductivity's mean over directions, the mean free path is a mean too, and the plasma energy a root mean square.", "In our tests on 19 superconductors, which were without spin–orbit coupling, λ in PBEsol missed the value inferred from experiment by a factor of 1.4 on average.", "It's in PBEsol since the DFT code's linear response in r²SCAN, as we've set it up, could have outlasted the time that we give a run."], "caution": "Some of these results are doubtful; see the notes after them.", "structure": {"cell": {"a": 6.683, "b": 4.633, "c": 11.202, "beta": 102.48}, "sites": [["Pd", "2a", 0, 0, 0], ["Pd", "4e", 0.2246, 0.1618, 0.676], ["Pd", "4e", 0.3293, 0.6706, 0.0034], ["Se", "4e", 0.0865, 0.1355, 0.3641], ["Se", "4e", 0.4865, 0.5458, 0.3561]], "relaxed_in": "r²SCAN", "starting_structure": "a calculated one from the Open Quantum Materials Database"}, "values": {"resistivity_300K_microohm_cm": 38, "principal_resistivity_300K_microohm_cm": [32, 37, 47], "directions_of_principal_resistivity": ["at 1° to a", "along b", "at 13° to c"], "resistivity_rise_300K_percent_per_K": 0.35, "resistivity_77K_microohm_cm": 6.8, "resistivity_of_8nm_wire_along_best_of_three_axes_300K_microohm_cm": 59, "current_weighted_mean_free_path_300K_nm": 7.0, "drude_lifetime_300K_fs": 17, "electronic_thermal_conductivity_by_wiedemann_franz_300K_W_per_m_K": 19, "plasma_energy_eV": 2.8, "principal_plasma_energy_eV": [2.5, 2.8, 3.0], "directions_of_principal_plasma_energy": ["at 13° to c", "along b", "at 1° to a"], "root_mean_square_fermi_speed_1e6_m_per_s": 0.38, "states_of_both_spins_at_fermi_level_per_eV_per_atom": 0.38, "electron_phonon_coupling_lambda": 0.26, "transport_electron_phonon_coupling": 0.26, "phonon_energy_below_which_half_of_the_transport_coupling_lies_meV": 12, "phonon_energy_below_which_half_of_the_resistivity_at_77K_lies_meV": 10}, "ground_state": {"method": "r²SCAN", "program": "dft", "energy_above_hull_meV_per_atom": 31, "magnetic_order": "none"}, "notes_on_the_results": {"notes": ["The values aren't for the structure given, but for the one to which it relaxes again in PBEsol, where its volume is 3.1% smaller.", "In μΩ cm, the resistivity is 1207 times the transport coupling, λ_tr, over the square of the plasma energy in eV, times 0.97 for how fully 300 K excites the phonons, and times 0.97 for the rest: the current favours the states that scatter least, and the bands change within kT of the Fermi level. The rise with temperature and the value at 77 K are by Ziman's formula, which at 77 K lay 10 to 80% above the full Boltzmann equation in our tests.", "The wire is a square one along a, the best of three directions at right angles, whose walls scatter every electron diffusely. Wires in other directions may differ: in our two tests on cubic metals, they gave up to 7% more in NiAl, and about twice as much in ReO₃.", "The mean free path isn't scaled to the converged plasma energy, and its convergence with the mesh for the Fermi surface wasn't checked. With an eighth of the points on the mesh for the Fermi surface, the resistivity comes out within 1%, and the wire's differs by under 1%. The full mesh's density of states is within 3% of the converged one. The phonons' own mesh wasn't refined. At q = (0, 0, 0.5), q = (0, 0.5, 0.5), q = (0.5, 0, 0), q = (0.5, 0, −0.5), q = (0.5, 0.5, 0) and q = (0.5, 0.5, −0.5) in the reciprocal axes of the cell that is given, where a distortion would double the primitive cell, the phonons are merely interpolated, so an instability there could be missed."]}, "run_times": {"this_property": ["PBEsol single point (18 atoms, 36 k-points): 25 s on 4 vCPUs (Intel Xeon).", "PBEsol single point (18 atoms, 288 k-points): 29 s on 16 vCPUs (Intel Xeon).", "PBEsol relaxation (18 atoms, 120 k-points, 6 steps): 31 s on 16 vCPUs (Intel Xeon).", "PBEsol DFPT electron–phonon coupling with its ground state, Boltzmann resistivity and Eliashberg equations (18 atoms, 108 k-points, 4-point q-mesh, 2,048-point fine k- and q-mesh): 3.2 h on 60 vCPUs (Intel Xeon).", "Together these used 189 vCPU-hours."]}}